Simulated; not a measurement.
{"formula": "Ca3LaAs3", "space_group": "P2_13", "property": "effective masses", "method": {"name": "r²SCAN+rVV10 without spin–orbit coupling or phonons, as the bare bands' conductivity masses, averaged over each edge's carriers at 300 K", "program": "The DFT code and BoltzTraP2 26.3.1", "known_error": "In our tests against HSE06 with spin–orbit coupling, r²SCAN's mean masses were 8% off for the electrons of 12 semiconductors and 13% off for the holes of nine, which were mostly too light."}, "notes": ["The distance to the next band is the least at one k-point, among the states within 0.1 eV of the edge.", "Spin–orbit coupling splits a degenerate valence top, and in our tests on nine cubic crystals made the holes' density-of-states mass 1.8 times lighter.", "The remaining notes are on the crystal's structure and ground state.", "The gap in r²SCAN+rVV10 is typically 20 to 30% too narrow, by our tests."], "structure": {"cell": {"a": 9.005}, "sites": [["Ca", "4a", 0.0665, 0.0665, 0.0665], ["Ca", "4a", 0.5704, 0.5704, 0.5704], ["Ca", "4a", 0.8146, 0.8146, 0.8146], ["La", "4a", 0.3165, 0.3165, 0.3165], ["As", "12b", 0.0006, 0.7499, 0.1237]], "relaxed_in": "r²SCAN+rVV10", "starting_structure": "a calculated one from the Alexandria database"}, "values": {"electron_mass_mₑ": 2.0, "electron_density_of_states_mass_mₑ": 4.9, "effective_density_of_conduction_states_at_300_K_per_cm3": 2.7e+20, "conduction_bottom_at": "Γ", "distance_to_the_next_conduction_band_eV": 0.0, "hole_mass_mₑ": 0.45, "hole_density_of_states_mass_mₑ": 0.86, "effective_density_of_valence_states_at_300_K_per_cm3": 2e+19, "valence_top_at": "Γ", "distance_to_the_next_valence_band_eV": 0.0}, "ground_state": {"method": "r²SCAN+rVV10", "program": "dft", "energy_above_hull_meV_per_atom": 0, "magnetic_order": "none"}, "notes_on_the_results": {"notes": ["Two bands meet at the conduction bottom, to within 5 meV.", "Three bands meet at the valence top, to within 5 meV."]}, "run_times": {"this_property": ["r²SCAN+rVV10 single point with band energies, 6 runs (28 atoms, 3×3×3 k-mesh): from 17 s (bands at 20 k-points) to 4.5 min (bands at 320 k-points) on 16 vCPUs (AMD EPYC), summing to 14 min.", "BoltzTraP2, band interpolation and Boltzmann transport (28 atoms, 12 bands, 292 irreducible k-points): 7 s on 4 vCPUs (AMD EPYC).", "Together these used 3.7 vCPU-hours."]}}